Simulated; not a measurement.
{"formula": "TbTiSi", "space_group": "P4/nmm", "property": "Bader charges", "method": {"name": "r²SCAN, with Bader's analysis of the density", "program": "our DFT code", "known_error": "In our tests on ten compounds of lanthanides with 4f in the core, our DFT code's charge on the lanthanide was 0.03 to 0.08 e higher than VASP's, and no other element's differed by more."}, "notes": ["A Bader charge is not an oxidation state: in a salt it's usually smaller, and in an alloy it also counts how the atoms share the space.", "Our own script averages the atoms' charges, and gives any maximum of the density on a bond between two like atoms of a non-metal or metalloid to those atoms.", "Electrons between the atoms, as in an electride, count as an atom's unless the density has a maximum there.", "The remaining notes are on the crystal's structure and ground state.", "Tb is calculated as trivalent, with its 4f electrons held in the core, so their moment and levels are left out. Its PAW file is pslibrary's, regenerated with an added f projector that was set by agreement with VASP.", "r²SCAN can give a metal moments that are too large, or that the real one lacks, and can choose the wrong order."], "structure": {"origin_choice": 2, "cell": {"a": 4.021, "c": 7.707}, "sites": [["Tb", "2c", 0.25, 0.25, 0.3487], ["Ti", "2a", 0.75, 0.25, 0], ["Si", "2c", 0.25, 0.25, 0.7658]], "relaxed_in": "r²SCAN", "starting_structure": "a measured one from the Crystallography Open Database"}, "values": {"mean_charges_e": {"Tb": 1.35, "Ti": 0.88, "Si": -2.23}, "mean_basin_volumes_Å3": {"Tb": 19.4, "Ti": 13.6, "Si": 29.4}}, "ground_state": {"method": "r²SCAN", "program": "our DFT code", "energy_above_hull_meV_per_atom": 0, "magnetic_order_without_4f_moments": "ferrimagnetic"}, "run_times": {"this_property": ["Our DFT code, r²SCAN single point with Bader charges (24 atoms, 196 k-points, spin-polarised): 93 s on 16 vCPUs (AMD EPYC)."]}}